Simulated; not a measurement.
{"formula": "EuHf(PO4)2", "space_group": "C2/m", "property": "Mössbauer parameters", "of": {"nucleus": "151Eu"}, "method": {"name": "r²SCAN", "program": "dft", "known_error": "In our tests its isomer shifts missed 26 measured ones by 1.3 mm/s on average, of a range of 14."}, "notes": ["The parameters are for atoms at rest. Velocities are for the γ ray of 21.54 keV. The coupling is eQVzz, for the ground level's tabulated quadrupole moment Q of +903 mb (Stone, IAEA, INDC(NDS)-0833, 2021).", "The isomer shift is against EuF₃, from the density at the nucleus by a straight line that is fitted to the measured shifts of 26 sites. It spreads the shifts of Eu(II) about half as widely again as they are measured. For Eu(III) it has held only in oxides and a fluoride. Beside Cl and Br, r²SCAN left that ion partly divalent, and its shift 4 mm/s too low. We haven't compared this nucleus's calculated couplings with measured ones.", "Spin–orbit coupling is left out, which can move the gradients at and beside Eu and Hf. In our tests it moved some heavy elements' by next to nothing, and Bi's in Bi₂Se₃ by over half.", "The gradients are those of the magnetic state, whose order, uneven filling of the orbitals or slight distortion can give a site a gradient or an asymmetry that the structure's symmetry forbids.", "The remaining notes are on the crystal's structure and ground state.", "r²SCAN can make the volume of a compound of divalent Eu 5% too small.", "r²SCAN puts europium's filled 4f states too high, so the real gap may be much wider than r²SCAN's.", "With spin–orbit coupling a gap in r²SCAN is usually too narrow, so it needn't be nearer the real one than the gap without.", "r²SCAN can choose the wrong magnetic order, or give one to a crystal that really has none."], "caution": "The crystal's structure or ground state is in some doubt; see the notes after the results.", "values": {"sites": {"Eu": {"isomer_shift_mm_per_s": -15.6, "quadrupole_coupling_mm_per_s": -16.03, "Vzz_1e21_V_per_m2": -12.8, "asymmetry": 0.8, "Vzz_axis": "at 36° to its shortest bond (to O)"}}}, "structure": {"cell": {"a": 8.321, "b": 5.324, "c": 7.497, "beta": 92.39}, "sites": [["Eu", "2a", 0, 0, 0], ["Hf", "2c", 0, 0, 0.5], ["P", "4i", 0.3635, 0, 0.7287], ["O", "4i", 0.2357, 0, 0.5755], ["O", "4i", 0.2987, 0, 0.913], ["O", "8j", 0.0306, 0.2627, 0.2971]], "relaxed_in": "r²SCAN", "starting_structure": "a calculated one, made by putting other elements into a structure from the Materials Project or the Crystallography Open Database and relaxing it with the learned potential PET-OMat"}, "ground_state": {"method": "r²SCAN", "program": "dft", "energy_above_hull_meV_per_atom": 11, "magnetic_order": "ferromagnetic", "kind_of_order_is_decided_in_this_method": false}, "notes_on_the_results": {"notes": ["No hyperfine field is given, since in our tests at Eu and Gd its contact part was 3 to 8 times the whole measured field.", "The remaining notes are on the crystal's structure and ground state.", "Another structure of this formula, one built by analogy with a form of SrTiP₂O₈, in space group C2/c, lies 7 meV per atom below the crystal.", "Going by its formulas, the lowest mixture of competing phases holds more trivalent Eu than the crystal does. r²SCAN binds that ion too weakly, and so puts the crystal too low against that mixture.", "The magnetic order is undecided, since the lowest states are too close to rank with confidence."]}, "run_times": {"this_property": ["r²SCAN single point with electric field gradients (12 atoms, 240 k-points, spin-polarised): 79 s on 16 vCPUs (Intel Xeon)."]}}